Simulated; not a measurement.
{"formula": "NbAu2", "space_group": "P6/mmm", "property": "surface energy and work function", "of": {"face": "(1 0 -1 1)", "termination": "Au, with Nb at 0.38 Å beneath it as cut"}, "method": {"name": "r²SCAN on a slab", "program": "dft", "known_error": "In our r²SCAN tests, work functions were 0.2 eV too low on average and up to 0.7 (37 faces of 16 crystals), and five elements' mean surface energies within 21% of measurement; compounds' are untested."}, "notes": ["The surface stress is rough: in our test on one face of a metal, it went from 0.8 to 1.9 N/m with the mesh and the thickness.", "The slab is bare and stoichiometric. A learned potential (PET-OMat) chose its cut and starting positions, from which r²SCAN relaxed it. A reconstruction may have been missed, and no other thickness was tried.", "The values leave out spin–orbit coupling."], "caution": "The crystal's structure or ground state is in some doubt; see the notes after the results.", "structure": {"cell": {"a": 4.662, "c": 2.743}, "sites": [["Nb", "1a", 0, 0, 0], ["Au", "2d", "1/3", "2/3", 0.5]], "relaxed_in": "r²SCAN", "starting_structure": "a measured one from the Crystallography Open Database", "slab": {"atoms": 21, "thickness_A": 15.9, "surface_cell": {"a": 4.66, "b": 5.41, "gamma": 64.5}}}, "values": {"surface_energy_J_per_m2": 1.67, "work_function_eV": 4.71, "tensile_surface_stress_averaged_over_directions_N_per_m": 2.8, "outer_atoms_move_out_from_slab_middle_A": {"Au": -0.01}}, "ground_state": {"method": "r²SCAN", "program": "dft", "energy_above_hull_meV_per_atom": 0, "magnetic_order": "none"}, "notes_on_the_results": {"notes": ["The cut breaks 26.4 Nb–Au (3.02 Å), 13.2 Au–Au (2.69 to 2.74 Å) and 4.4 Nb–Nb (2.74 Å) bonds per nm², for the two new faces together.", "The remaining notes are on the crystal's structure and ground state.", "Learned potentials relaxed some other structures of this formula and put them higher, and DFT didn't calculate them, so one may still be lower."]}, "run_times": {"this_property": ["The learned potential PET-OMat, screening and relaxations of candidate slabs, 4 runs (at most 112 atoms): from 21 s (1 face) to 80 s (11 faces) on 16 vCPUs (AMD EPYC), summing to 2.5 min.", "r²SCAN relaxation in a fixed cell, 4 runs (cell with vacuum): from 41 s (12 atoms, 112 k-points, 3 steps) to 4.8 min (36 atoms, 40 k-points, 5 steps) on 16 vCPUs, summing to 8.2 min.", "r²SCAN single point, 4 runs: from 14 s (6 atoms, 2,016 k-points) to 1.7 min (36 atoms, 84 k-points, cell with vacuum) on 16 vCPUs, summing to 3.0 min.", "r²SCAN single point, 4 runs: from 7 s (3 atoms, 3,456 k-points) to 99 s (18 atoms, 144 k-points, cell with vacuum) on 4 vCPUs, summing to 2.5 min.", "Together these used 3.8 vCPU-hours.", "These runs were for 4 cuts of its faces together."]}}